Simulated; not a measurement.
{"formula": "RuGe4P4", "space_group": "P1", "property": "refractive index and optical absorption", "method": {"name": "r²SCAN by independent particles, moved to HSE06's gap, without excitons, local fields, phonons or spin–orbit coupling", "program": "dft", "known_error": "In our tests on 54 crystals with direct gaps over 1.2 eV, it missed the refractive index measured below the gap by 3% on average, while Abbe numbers were about a quarter too high, and absorption near the edge was often only half the measured."}, "notes": ["The onsets share the error of HSE06's gap. In our tests on 13 compounds of Ru, Rh or Os without moments, to which it gave under 2.3 eV, HSE06's gap was always wider than the measured one, by 0.35 eV on average.", "Coordinates of k are in the reciprocal axes of the conventional cell.", "The remaining notes are on the crystal's structure and ground state.", "The gap in r²SCAN is typically 20 to 30% too narrow, by our tests."], "caution": "Some of these results are doubtful; see the notes after them.", "values": {"refractive_index_at_long_wavelengths": 3.68, "electronic_permittivity": 13.6, "refractive_index_at_589_nm": 4.35, "refractive_index_at_589_nm_by_polarisation": {"at 25° from c": 4.19, "at 48° from b": 4.37, "at 42° from b": 4.5}, "birefringence_at_long_wavelengths": 0.131, "birefringence_at_589_nm": 0.308, "abbe_number": null, "onset_of_direct_absorption_at_1_per_μm_eV": 2.09, "onset_above_band_gap_eV": 0.18, "onset_of_direct_absorption_at_10_per_μm_eV": 2.6, "direct_absorption_at_589_nm_per_μm": 1.1, "efficiency_of_an_ideal_solar_cell_0.5_μm_thick_by_direct_absorption_percent": 19.0}, "structure": {"cell": {"a": 5.081, "b": 5.783, "c": 6.339, "alpha": 85.69, "beta": 68.44, "gamma": 70.76}, "sites": [["Ru", "1a", 0, 0, 0], ["Ge", "1a", 0.2368, 0.3325, 0.4289], ["Ge", "1a", 0.3567, 0.5804, 0.881], ["Ge", "1a", 0.6673, 0.7642, 0.224], ["Ge", "1a", 0.8401, 0.9642, 0.6855], ["P", "1a", 0.1535, 0.0059, 0.3098], ["P", "1a", 0.3295, 0.2116, 0.7631], ["P", "1a", 0.6307, 0.3915, 0.1179], ["P", "1a", 0.7639, 0.6296, 0.562]], "relaxed_in": "r²SCAN", "starting_structure": "a calculated one from the Alexandria database"}, "ground_state": {"method": "r²SCAN", "program": "dft", "energy_above_hull_meV_per_atom": 34, "magnetic_order": "none"}, "notes_on_the_results": {"notes": ["Every transition is moved up by 0.53 eV, which makes the least direct gap 2.00 eV, as in HSE06. The band gap in HSE06 is 1.91 eV, and without phonons nothing is absorbed between the two.", "The transition across r²SCAN's least direct gap, at a point near k = (0.28, 0, 0.03), is weak: its Kane energy 2|p|²/m is 0.82 eV, as a mean over polarisations. The first transition at that point whose mean Kane energy is 1 eV or more lies 0.59 eV higher.", "Some polarisation reaches 1 per μm at 2.02 eV, and at 2.32 eV all of them do, a spread of 0.31 eV. The first polarisation lies at 34° from b and the last at 20° from c, 70° apart.", "Up to 9 eV, the mean ε₂, smoothed, has a peak of 24 at 4.1 eV.", "Light of 589 nm lies above the direct gap, so the index there is the real part of a complex one, which we haven't tested and which can change fast with the wavelength. The mean index rises by 0.6829 from 656 to 486 nm, for an Abbe number of 4.9, which doesn't count, since the crystal absorbs at or near those wavelengths.", "Sunlight (AM1.5G) offers 16.7 mA/cm² above the band gap of 1.91 eV, of which a film 500 nm thick on a mirror, with no reflection at its front, absorbs 12.9 by direct transitions. With only the radiative loss of a perfect absorber with that gap, a film's efficiency would be 19.0%."]}, "run_times": {"this_property": ["HSE06 single point with band energies (9 atoms, 96 k-points, bands at 7 k-points): 48 s on 16 vCPUs (AMD EPYC).", "r²SCAN single point with independent-particle optics, 2 runs (9 atoms, 120 k-points): 33 s (1 k-point for the optics, 18 empty bands) and 16 min (38 empty bands) on 4 vCPUs (AMD EPYC).", "Together these used 77 vCPU-minutes."]}}